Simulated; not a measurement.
{"formula": "Rh3InSnSe2", "space_group": "R-3m", "property": "Seebeck coefficient against doping and temperature", "of": {"carriers": "electrons"}, "method": {"name": "Boltzmann equation at a constant relaxation time, on r²SCAN's bands with spin–orbit coupling", "program": "The DFT code and BoltzTraP2 26.3.1", "known_error": "In our tests on six undoped semimetals at 300 K, it had the wrong sign in four, and missed the measured coefficients by 9 to 177 μV/K. In later tests with the DFT code on ScAs and WSi₂, whose bands overlap by over 1 eV, it had the right signs, and missed their small coefficients by up to 7 μV/K. Our only test on a doped crystal whose bands overlap by over 0.1 eV in r²SCAN was Cu₃SbSe₄, which is really a semiconductor, and there it missed measured coefficients by up to 340 μV/K."}, "notes": ["Each mass is that of one parabolic band with as many electrons and the same conductivity or Seebeck coefficient. Those are of the electrons alone, and count the undoped crystal's own among them.", "The values without an axis are for grains of all orientations side by side.", "While one sign of carrier conducts, the coefficient depends on how the relaxation time changes with energy, and not on its length. The second set of values has scattering in proportion to the density of states, which in doped crystals missed measurements by more, nearly always falling short, and sometimes had the wrong sign. Among undoped semimetals it had the measured sign in CoSi, NbP, NbAs, TaAs and ScAs, but on r²SCAN's bands not in Fe₂VAl.", "Doping only moves the Fermi level in the static crystal's bands, which is crude at 10²¹ per cm³. Phonon drag and polarons are left out, and whether the crystal can be so doped or so heated isn't calculated."], "caution": "Some of these results are doubtful; see the notes after them.", "values": {"net_doping_per_cm3": [1e+18, 1e+19, 1e+20, 1e+21], "seebeck_coefficient_microvolt_per_K": {"300 K": [-17, -17, -19, -25], "600 K": [-17, -17, -20, -39], "900 K": [-8, -9, -12, -37]}, "seebeck_coefficient_with_scattering_by_density_of_states_microvolt_per_K": {"300 K": [30, 30, 27, 21], "600 K": [54, 54, 54, 45], "900 K": [50, 50, 51, 52]}, "seebeck_coefficient_by_axis_microvolt_per_K": {"a": {"300 K": [-19, -19, -20, -26], "600 K": [-21, -22, -24, -41], "900 K": [-15, -15, -18, -39]}, "c": {"300 K": [-14, -14, -16, -22], "600 K": [-7, -8, -12, -36], "900 K": [5, 5, 1, -31]}}, "conductivity_over_relaxation_time_1e18_per_ohm_m_s": {"300 K": [59, 59, 60, 74], "600 K": [64, 64, 65, 75], "900 K": [72, 72, 72, 78]}, "conductivity_over_relaxation_time_by_axis_1e18_per_ohm_m_s": {"a": {"300 K": [61, 61, 63, 78], "600 K": [66, 66, 67, 78], "900 K": [73, 73, 73, 81]}, "c": {"300 K": [55, 55, 56, 67], "600 K": [60, 60, 61, 68], "900 K": [70, 70, 70, 74]}}, "undoped_seebeck_coefficient_microvolt_per_K": {"300 K": -17, "600 K": -17, "900 K": -8}, "undoped_seebeck_coefficient_with_scattering_by_density_of_states_microvolt_per_K": {"300 K": 30, "600 K": 54, "900 K": 50}, "undoped_seebeck_coefficient_by_axis_microvolt_per_K": {"a": {"300 K": -19, "600 K": -21, "900 K": -15}, "c": {"300 K": -14, "600 K": -7, "900 K": 5}}, "undoped_conductivity_over_relaxation_time_1e18_per_ohm_m_s": {"300 K": 59, "600 K": 64, "900 K": 72}, "undoped_conductivity_over_relaxation_time_by_axis_1e18_per_ohm_m_s": {"a": {"300 K": 61, "600 K": 66, "900 K": 73}, "c": {"300 K": 55, "600 K": 60, "900 K": 70}}, "undoped_carriers_of_each_sign_per_cm3": {"300 K": 5.6e+20, "600 K": 6.5e+20, "900 K": 8.2e+20}, "fermi_level_above_the_conduction_band_bottom_eV": {"300 K": [0.1, 0.1, 0.11, 0.17], "600 K": [0.08, 0.08, 0.09, 0.15], "900 K": [0.06, 0.06, 0.06, 0.13]}, "conductivity_mass_in_electron_masses": {"300 K": [0.79, 0.79, 0.8, 0.92], "600 K": [0.91, 0.91, 0.92, 1.0], "900 K": [1.1, 1.1, 1.1, 1.1]}, "seebeck_mass_in_electron_masses": {"300 K": [2.3, 2.3, 2.4, 2.5], "600 K": [2.5, 2.5, 2.5, 2.7], "900 K": [2.6, 2.6, 2.6, 2.7]}, "highest_power_factor_over_relaxation_time_1e10_W_per_m_K2_s": {"300 K": 4.7, "600 K": 12, "900 K": 11}, "doping_at_that_power_factor_per_cm3": {"300 K": 1e+21, "600 K": 1e+21, "900 K": 1e+21}, "seebeck_coefficient_at_that_power_factor_microvolt_per_K": {"300 K": -25, "600 K": -39, "900 K": -37}, "overlap_of_these_bands_eV": 0.95}, "structure": {"cell": {"a": 5.733, "c": 13.841}, "sites": [["Rh", "9d", 0.5, 0, 0.5], ["In", "3b", 0, 0, 0.5], ["Sn", "3a", 0, 0, 0], ["Se", "6c", 0, 0, 0.2909]], "relaxed_in": "r²SCAN", "starting_structure": "a calculated one, made by putting other elements into a structure from the Materials Project or the Crystallography Open Database and relaxing it with the learned potential PET-OMat"}, "ground_state": {"method": "r²SCAN", "program": "dft", "energy_above_hull_meV_per_atom": 27, "magnetic_order": "none"}, "notes_on_the_results": {"notes": ["The undoped crystal's own electrons and holes change the coefficient by 10 μV/K or more up to 10²¹ per cm³ at 300 K, up to 10²¹ at 600 K and up to 10²¹ at 900 K, and the second set's often at heavier doping and lower temperature too. Those values hang on the overlap, and on giving electrons and holes the same relaxation time. r²SCAN can close a real gap. HSE06 gives these bands no gap.", "The bands have an overlap of 0.95 eV, against an overlap of 1.05 eV without spin–orbit coupling. A narrow gap or an overlap can change much with the method, and these results with it.", "Within 0.3 eV of their bottom, the conduction bands have minima at a point near k = (0.36, 0.36, 0) (6 valleys) and at Γ (one valley, 0.25 eV higher). Here k is in the reciprocal axes of the conventional cell. Valleys with a barrier of under 15 meV between them count as one.", "BoltzTraP2 interpolated the bands from 802 k-points that symmetry leaves distinct, and misses further points in and around the overlap by about 3 meV.", "If the real crystal has a gap, even HSE06 may leave it too narrow or closed, since the structure was relaxed without one, which can move the bonds that set it.", "The undoped values hang on the overlap, and the coefficient above all on the assumption that electrons and holes have the same relaxation time. At 300, 600 and 900 K the two sets disagree even in its sign, so the bands alone don't settle it.", "The highest power factor is sought among the dopings of 10¹⁷ to 10²¹ per cm³ that give the coefficient the carriers' own sign, and leave the Fermi level within 0.5 eV of the overlap. At 300, 600 and 900 K it is still rising at one of those limits. At 300, 600 and 900 K its coefficient is under 100 μV/K in size, so the carriers' own conduction of heat would leave a poor thermoelectric."]}, "run_times": {"this_property": ["r²SCAN+SOC single point with band energies, 4 runs (7 atoms, 432 k-points): from 10 s (bands at 44 k-points) to 40 s (bands at 258 k-points) on 16 vCPUs (AMD EPYC), summing to 2.0 min.", "BoltzTraP2, band interpolation and Boltzmann transport (7 atoms, 9 bands, 802 irreducible k-points): 35 s on 4 vCPUs (AMD EPYC).", "BoltzTraP2, band interpolation and search for valleys (7 atoms, 9 bands, 802 irreducible k-points): 27 s on 4 vCPUs (AMD EPYC).", "Together these used 36 vCPU-minutes."]}}